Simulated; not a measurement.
{"formula": "Zr5Cd3", "space_group": "P4/mmm", "property": "Bader charges", "method": {"name": "r²SCAN, with Bader's analysis of the density", "program": "our DFT code", "known_error": "In our tests on over 100 crystals, our DFT code's and VASP's mean charges of an element differed by 0.01 e in the median, and by about 0.3 e at most, in perchlorates, where our DFT code's match a calculation with all the electrons."}, "notes": ["Sites are numbered by element in the order of the structure's list, and are given only where an element's atoms differ by 0.05 e or more.", "A Bader charge is not an oxidation state: in a salt it's usually smaller, and in an alloy it also counts how the atoms share the space.", "Our own script averages the atoms' charges, and gives any maximum of the density on a bond between two like atoms of a non-metal or metalloid to those atoms.", "Electrons between the atoms, as in an electride, count as an atom's unless the density has a maximum there."], "caution": "The crystal's structure or ground state is in some doubt; see the notes after the results.", "values": {"mean_charges_e": {"Zr": 0.59, "Cd": -0.9}, "charges_of_unlike_sites_e": {"Zr1": 0.94, "Zr2": 0.52, "Zr3": 0.5}, "mean_basin_volumes_Å3": {"Zr": 20.0, "Cd": 25.1}, "electrons_outside_the_atoms_per_formula_unit": 0.27}, "structure": {"cell": {"a": 3.128, "c": 18.074}, "sites": [["Zr", "1a", 0, 0, 0], ["Zr", "2g", 0, 0, 0.248], ["Zr", "2h", 0.5, 0.5, 0.3728], ["Cd", "1b", 0, 0, 0.5], ["Cd", "2h", 0.5, 0.5, 0.1214]], "relaxed_in": "r²SCAN", "starting_structure": "a calculated one from the Alexandria database"}, "ground_state": {"method": "r²SCAN", "program": "our DFT code", "energy_above_hull_meV_per_atom": 0, "magnetic_order": "ferromagnetic", "kind_of_order_is_decided_in_this_method": false}, "notes_on_the_results": {"notes": ["The density has maxima away from the nuclei, whose 0.27 electrons per formula unit belong to no atom.", "The remaining notes are on the crystal's structure and ground state.", "The magnetic order is undecided, since the lowest states are too close to rank with confidence. DFT often gives a metal weak moments that the real one lacks, so this one's may not be real."]}, "run_times": {"this_property": ["Our DFT code, r²SCAN single point with Bader charges (8 atoms, 484 k-points, spin-polarised): 68 s on 4 vCPUs (AMD EPYC)."]}}